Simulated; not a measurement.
{"formula": "K3Ba3IrO8", "space_group": "R-3m", "property": "electric field gradients and quadrupole couplings", "method": {"name": "r²SCAN", "program": "dft", "known_error": "These runs use the DFT code's usual PAW data, as the ground state did."}, "notes": ["The gradients are for atoms at rest. Vzz is the tensor's principal value of largest size. A coupling is the size of eQVzz/h, for the isotope's tabulated quadrupole moment Q (Stone, IAEA, INDC(NDS)-0833, 2021). A site's number counts its element's sites in the structure's order.", "Spin–orbit coupling is left out, which can move the gradients at and beside Ir. In our tests it moved some heavy elements' by next to nothing, and Bi's in Bi₂Se₃ by over half.", "The gradients are those of the magnetic state, whose order, uneven filling of the orbitals or slight distortion can give a site a gradient or an asymmetry that the structure's symmetry forbids. Where it makes a site's atoms differ, the largest is given. An NQR line leaves out the hyperfine field of that order, which would split it.", "The gradient at Ir depends on how its open d shell is filled, which spin–orbit coupling, left out here, can change. In our tests on four salts of Fe with nearly degenerate d orbitals, the splittings were mostly 1.6 to 3 times too large.", "The remaining notes are on the crystal's structure and ground state.", "Without a U, r²SCAN can turn an insulating oxide or halide with moments into a metal.", "The magnetic orders were compared without spin–orbit coupling, which is strong on Ir, and can change which is lowest.", "r²SCAN can give a metal moments that are too large, or that the real one lacks, and can choose the wrong order."], "caution": "Some of these results are doubtful; see the notes after them.", "structure": {"cell": {"a": 7.487, "c": 18.578}, "sites": [["K", "9d", 0.5, 0, 0.5], ["Ba", "9e", 0.5, 0, 0], ["Ir", "3a", 0, 0, 0], ["O", "6c", 0, 0, 0.2602], ["O", "18h", 0.1231, 0.8769, 0.0588]], "relaxed_in": "r²SCAN", "starting_structure": "a calculated one from the Alexandria database"}, "values": {"sites": {"K": {"Vzz_1e21_V_per_m2": 4.11, "asymmetry": 0.17, "isotope": "39K", "quadrupole_coupling_size_MHz": 6.0, "highest_NQR_line_MHz": 3.01}, "Ba": {"Vzz_1e21_V_per_m2": 27.5, "asymmetry": 0.5, "isotope": "137Ba", "quadrupole_coupling_size_MHz": 157, "highest_NQR_line_MHz": 81.7}, "Ir": {"Vzz_1e21_V_per_m2": 1.9, "asymmetry": 0.0, "Vzz_axis": "along c", "isotope": "191Ir", "quadrupole_coupling_size_MHz": 37.5, "highest_NQR_line_MHz": 18.8}, "O1": {"Vzz_1e21_V_per_m2": 0.69, "asymmetry": 0.0, "isotope": "17O", "quadrupole_coupling_size_MHz": 0.43, "highest_NQR_line_MHz": 0.129}, "O2": {"Vzz_1e21_V_per_m2": 7.4, "asymmetry": 0.07, "isotope": "17O", "quadrupole_coupling_size_MHz": 4.58, "highest_NQR_line_MHz": 1.37}}}, "ground_state": {"method": "r²SCAN", "program": "dft", "energy_above_hull_meV_per_atom": 72, "magnetic_order": "ferromagnetic"}, "notes_on_the_results": {"notes": ["By Löwdin's projections in the DFT code, Ir's d orbitals hold 6.49 electrons, and dxy + dx²−y² − (dxz + dyz)/2 − dz² is −0.02, with z along the axis of Vzz. These counts move charge from anions to cations, so they compare only between sites with like neighbours, and to about 0.03 electron. A positive imbalance makes Vzz more positive, but uneven p orbitals, which aren't counted, often outweigh it.", "The gradient at Ir is less sure than the known error says.", "At K, Ba, O1 and O2, a coarser mesh of k-points may change the gradient by up to a quarter, or by 0.04 × 10²¹ V/m² where it is small.", "The remaining notes are on the crystal's structure and ground state.", "The Ir ions lie on a symmetry axis and, by a rough count from the net moment, may have their d level partly filled. Uniform strains that split it led to no clearly lower state, but no run started from a Jahn–Teller distortion that alternates from ion to ion. So r²SCAN could have missed a gap that needs such a distortion, or an order of the orbitals or charges.", "The ground state's Fermi level lies about 0.1 eV below a gap of about 0.5 eV, with 1 hole between them for every 15 atoms."]}, "run_times": {"this_property": ["r²SCAN single point with electric field gradients (15 atoms, 9×9×9 k-mesh, spin-polarised): 3.2 min on 4 vCPUs (Intel Xeon).", "r²SCAN single point with electric field gradients on a coarser k-mesh as a check (15 atoms, 7×7×7 k-mesh, spin-polarised): 75 s on 4 vCPUs (Intel Xeon).", "r²SCAN single point (15 atoms, 8×8×8 k-mesh, spin-polarised): 46 s on 16 vCPUs (Intel Xeon).", "Together these used 30 vCPU-minutes."]}}